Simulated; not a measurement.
{"formula": "Co2TiGa", "space_group": "Fm-3m", "property": "surface energy and work function", "of": {"face": "(1 1 1)", "terminations": ["half a plane of Co, with Ga at 0.84 Å beneath it as cut", "half a plane of Co, with Ti at 0.84 Å beneath it as cut"]}, "method": {"name": "r²SCAN on a slab", "program": "dft", "known_error": "In our r²SCAN tests on four faces of Fe and Ni, work functions were 0.25 to 1.0 eV too low, and Fe's mean surface energy matched measurement; other magnets' are untested."}, "notes": ["The slab was started in the crystal's magnetic order, and no other was tried at the face.", "The surface stress is rough: in our test on one face of a metal, it went from 0.8 to 1.9 N/m with the mesh and the thickness.", "The moments are sizes, for each element's outermost atoms, however deep those lie. Each is within a sphere whose radius is about 0.4 of its atom's shortest bond, so a change in that bond at the face changes the value by that alone.", "The cut leaves half of one plane on each side, and a face that ends in a whole plane can have very different values.", "The slab's two sides differ, so its energy and stress are their means, and any pair of numbers is in the order of the terminations.", "The slab is bare and stoichiometric. A learned potential (PET-OMat) chose its cut and starting positions, from which r²SCAN relaxed it, with its middle held. A reconstruction may have been missed, and no other thickness was tried.", "The remaining notes are on the crystal's structure and ground state.", "r²SCAN can give a metal moments that are too large, or that the real one lacks, and can choose the wrong order."], "caution": "The crystal's structure or ground state is in some doubt; see the notes after the results.", "values": {"mean_surface_energy_J_per_m2": 2.7, "work_function_eV": [4.15, 3.74], "mean_tensile_surface_stress_averaged_over_directions_N_per_m": 2.1, "outer_atoms_move_out_from_slab_middle_A": [{"Co": -0.23}, {"Co": -0.14}], "moment_within_spheres_of_topmost_atoms_μB": [{"Co": 1.83}, {"Co": 1.75}], "their_moment_within_spheres_in_the_crystal_μB": [{"Co": 1.17}, {"Co": 1.17}]}, "structure": {"cell": {"a": 5.817}, "sites": [["Co", "8c", 0.25, 0.25, 0.25], ["Ti", "4a", 0, 0, 0], ["Ga", "4b", 0.5, 0.5, 0.5]], "relaxed_in": "r²SCAN", "starting_structure": "a measured one from the Crystallography Open Database", "slab": {"atoms": 32, "thickness_A": 13.4, "surface_cell": {"a": 4.16, "b": 7.04, "gamma": 90.0}}}, "ground_state": {"method": "r²SCAN", "program": "dft", "energy_above_hull_meV_per_atom": 0, "magnetic_order": "antiferromagnetic"}, "notes_on_the_results": {"notes": ["The cut breaks 20.5 Co–Co (2.84 to 2.94 Å), 20.5 Co–Ga (2.52 Å), 20.5 Co–Ti (2.52 Å) and 20.5 Ti–Ga (2.84 to 2.94 Å) bonds per nm², for the two new faces together.", "Another cut of this face gives 2.67 J/m², as the mean of its two sides.", "Another cut of this face gives 2.8 J/m².", "The remaining notes are on the crystal's structure and ground state.", "In its magnetic order, a distortion strains the crystal by up to 2.5%, which is averaged out in the structure that is given."]}, "run_times": {"this_property": ["The learned potential PET-OMat, first guess at the structure, which DFT may not use (8 atoms): 6 s on 4 vCPUs (Intel Xeon).", "The learned potential PET-OMat, screening and relaxations of candidate slabs, 3 runs (at most 96 atoms): from 29 s (1 face) to 1.8 min (7 faces) on 16 vCPUs, summing to 3.1 min.", "r²SCAN relaxation in a fixed cell, 6 runs (spin-polarised, cell with vacuum): from 25 s (16 atoms, 81 k-points, 5 steps) to 4.5 min (64 atoms, 27 k-points, 6 steps) on 16 vCPUs, summing to 14 min.", "r²SCAN single point, 10 runs (spin-polarised): from 23 s (16 atoms, 1,200 k-points) to 5.9 min (32 atoms, 104 k-points, cell with vacuum) on 16 vCPUs, summing to 17 min.", "r²SCAN single point (8 atoms, 2,080 k-points, spin-polarised): 1.8 min on 4 vCPUs (Intel Xeon 6975P-C).", "Together these used 9.3 vCPU-hours.", "These runs were for 6 cuts of its faces together."]}}